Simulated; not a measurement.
{"formula": "Na2Pd2USe4", "space_group": "C2/m", "property": "magnetic ground state among collinear orders", "method": {"name": "r²SCAN", "program": "dft", "known_error": "On compounds of Ce, Yb and the actinides in our tests, it told rightly whether a magnet has a net moment or is an antiferromagnet in 29 of 41, and gave moments to 30 of 43 that have no magnetic order. Its competing phases and elements may have used any of our builds. Put on one zero, their energies agreed within 0.13 meV per atom in nine of ten, but about one magnetic run in fifty ended in another state."}, "notes": ["The moments are spins alone, and a site's is that within a sphere whose radius is about 0.4 of its atom's shortest bond.", "A label such as Se1 counts that element's sites, in the structure's order.", "The values with spin–orbit coupling rest on a further run, with no atom moved and the spins started along c. All the others leave it out. A small change in an actinide's spin doesn't show that the coupling matters little.", "A partly filled 5f shell has several states in r²SCAN, and a calculation can end in one that is up to 0.1 eV per atom above the lowest, with another gap and another ranking of the magnetic orders. In our tests, r²SCAN's volumes for metals with moments on uranium ran from 4% too small to 7% too large.", "The moments on uranium are the spins alone, without the orbital moment, which opposes the spin and is usually as large or larger. The real moments on uranium, and their order, may be quite different, and in many such metals they vanish.", "The fillings of the 5f orbitals in these states weren't compared, so some of the difference between them may not be a coupling of the spins.", "DFT can miss strong correlation in the 5f bands of uranium, so the real states at the Fermi level may be quite different.", "r²SCAN can give a metal moments that are too large, or that the real one lacks, and can choose the wrong order."], "caution": "Some of these results are doubtful; see the notes after them.", "structure": {"cell": {"a": 14.572, "b": 4.05, "c": 7.446, "beta": 111.99}, "sites": [["Na", "4i", 0.1335, 0, 0.5758], ["Pd", "4i", 0.3079, 0, 0.973], ["U", "2a", 0, 0, 0], ["Se", "4i", 0.2021, 0, 0.2276], ["Se", "4i", 0.4844, 0, 0.2519]], "relaxed_in": "r²SCAN", "starting_structure": "a calculated one from the Alexandria database"}, "values": {"magnetic_order": "antiferromagnetic", "kind_of_order_is_decided_in_this_method": true, "net_moment_μB_per_formula_unit": 0.0, "site_moments_μB": {"U": [1.61, -1.61], "Se1": [0.05, -0.05]}, "with_spin_orbit": {"sizes_of_spin_moments_μB": {"U": 1.41}}, "without_it_on_the_same_k_points": {"sizes_of_spin_moments_μB": {"U": 1.61}}, "list_of_orders": [{"order": "spins opposed in none of the U–U pairs at 4.01 Å and 1/3 at 7.53 Å", "energy_meV_per_magnetic_atom": -75}, {"order": "the ground state's order (spins opposed in all of the U–U pairs at 4.01 Å and 2/3 at 7.53 Å)", "energy_meV_per_magnetic_atom": -67}, {"order": "spins opposed in all of the U–U pairs at 4.01 Å and 1/3 at 7.53 Å", "energy_meV_per_magnetic_atom": -56}, {"order": "spins opposed in none of the U–U pairs at 4.01 Å and all at 7.53 Å", "energy_meV_per_magnetic_atom": -22}, {"order": "parallel spins", "energy_meV_per_magnetic_atom": 0}]}, "ground_state": {"method": "r²SCAN", "program": "dft", "energy_above_hull_meV_per_atom": 76}, "notes_on_the_results": {"notes": ["By their coarse meshes of k-points, the list's energies can be several meV off.", "Spins are opposed in all of the U–U pairs at 4.05 Å. The spins form alternating (1 1 −1) layers, 3.5 Å apart.", "This is the lowest state found from seven collinear starts. The list's distances and energies, per U, are from rougher runs with fewer k-points, on the structure relaxed from parallel spins. With the two compared states relaxed and with the full k-points, this state lies 73 meV per U below parallel spins. The order that is lowest in the list was relaxed too, and ended clearly higher. The list leaves out further states, from −3.5 up."]}}